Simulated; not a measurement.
{"formula": "Cs3LaI6", "space_group": "P4_2/m", "property": "large polarons", "method": {"name": "r²SCAN+rVV10, by Fröhlich's model and Feynman's solution of it, from the band masses, the Born charges and the vibrations at Γ, with the response to a field in r²SCAN", "program": "dft", "known_error": "In our tests on six simple semiconductors and halides, the electrons' coupling lay within 20% of the value that follows from measurements in five (listed by Devreese, arXiv:cond-mat/0004497) and was half of it in CuCl (whose measured phonon we took from memory), and holes, edges of d or f bands and compounds of Pb, Bi or Po weren't tested."}, "notes": ["Spin–orbit coupling is left out. Where an edge is made of the levels of I, other than s levels, it can change that carrier's mass severalfold, and the other values change with the mass.", "Masses are in electron masses, at the polar phonons' energy from each band edge, and α is the Fröhlich coupling. The model leaves out short-range forces, which can trap a carrier whatever its α.", "Here k is in the reciprocal vectors of the cell that is given.", "The remaining notes are on the crystal's structure and ground state.", "The gap of a halide in r²SCAN+rVV10 is typically 25 to 35% too narrow, by our tests.", "With spin–orbit coupling a gap in r²SCAN+rVV10 is usually too narrow, so it needn't be nearer the real one than the gap without."], "caution": "Some of these results are doubtful; see the notes after them.", "structure": {"cell": {"a": 10.542, "c": 8.645}, "sites": [["Cs", "2a", 0, 0, 0], ["Cs", "4j", 0.4062, 0.2314, 0], ["La", "2c", 0, 0.5, 0], ["I", "4j", 0.2891, 0.5748, 0], ["I", "8k", 0.0675, 0.2965, 0.2557]], "relaxed_in": "r²SCAN+rVV10", "starting_structure": "a calculated one from the Materials Project"}, "values": {"electron_frohlich_coupling": null, "electron_polaron_binding_meV": null, "electron_polaron_mass_m_e": null, "hole_frohlich_coupling": null, "hole_polaron_binding_meV": null, "hole_polaron_mass_m_e": null, "mean_longitudinal_polar_phonon_meV": null}, "ground_state": {"method": "r²SCAN+rVV10", "program": "dft", "energy_above_hull_meV_per_atom": 0, "magnetic_order": "none"}, "notes_on_the_results": {"notes": ["A polar vibration is so soft that the coupling depends on small errors in the forces. The lowest polar one lies at 22 cm⁻¹, and its kinetic energy is 67% I and 33% Cs. Adding (2.5 meV)² to the square of each vibration's energy changes the coupling by more than our limit of 8%.", "ε∞ is 3.40 and ε₀ is 8.04, and 1/ε∞ − 1/ε₀, as a mean over directions, is 0.167. The longitudinal polar modes that screen most lie between 3 and 19 meV. One mean stands for them only roughly. Of all this, only ε∞ counts as a value.", "Electrons, at Γ: their bands are flat in some direction, so they have no mass, and the model doesn't apply.", "Holes, at a point near k = (0.44, 0.22, 0.44): the conductivity mass is 3.1, and α uses ⟨√m⟩² = 3.3. Summed over the polar modes, α is 11.85, and with a mean phonon of 10 meV the length √(ħ/2mω) is 10.9 Å. The polaron is bound by 175 meV, and its mass is 1000. The polaron's binding and mass are unsure, since so strongly coupled a carrier may well trap itself and hop, which a large polaron's model doesn't describe. At 0.44 Å⁻¹ from this edge the band is still within 0.05 eV of it, where even the heaviest fitted mass would put it 0.16 eV away. So the band is flatter along that way than the model takes it to be, or has another valley there, and these carriers' values are rough. None of these numbers for the holes counts as a value, since they rest on that soft vibration.", "The lowest vibration at Γ, at 17 cm⁻¹, is too near zero to tell whether the crystal would distort.", "The remaining notes are on the crystal's structure and ground state.", "The ground state's band edges weren't searched for again with spin–orbit coupling, so its gap with that may be too wide."]}, "run_times": {"this_property": ["r²SCAN+rVV10 finite-difference Γ-point phonons with their ground state (20 atoms, 3×3×3 k-mesh): 4.3 min on 16 vCPUs (AMD EPYC).", "r²SCAN DFPT permittivity and Born charges with their ground state (20 atoms, 3×3×3 k-mesh, further k-points of its own for the field's response): 52 s on 16 vCPUs (AMD EPYC).", "r²SCAN+rVV10 single point with band energies, 5 runs (20 atoms, 3×3×3 k-mesh): from 10 s (bands at 1 k-point) to 2.4 min (bands at 393 k-points) on 16 vCPUs (AMD EPYC), summing to 3.7 min.", "Together these used 2.4 vCPU-hours."]}}